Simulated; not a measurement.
{"formula": "Pd7Pt4Ag", "space_group": "P-3m1", "property": "relaxed structure and formation energy", "method": {"name": "r²SCAN", "program": "dft", "known_error": "On alloys and other crystals with few anions or none in our tests, it missed measured formation enthalpies by 0.05 eV per atom and volumes by 1.5% on average. Its competing phases and elements may have used any of our builds. Put on one zero, their energies agreed within 0.13 meV per atom in nine of ten, but about one magnetic run in fifty ended in another state."}, "notes": ["A learned potential took the relaxation's first steps, and DFT finished it. No distortion of lower symmetry was looked for, except any that an order of spins or orbitals brings, so the crystal may be unstable against one.", "The values with spin–orbit coupling rest on a further run, with no atom moved and the spins started along c. All the others leave it out.", "The hull is built from a list of measured and predicted phases of these elements, in the same method. Most of those were relaxed by a learned potential and then loosely by DFT, which in a few left the potential's cell as it was.", "In our tests the cohesive energies of 22 transition metals missed by 0.4 eV per atom on average, and a compound carries its elements' errors in proportion.", "The states at the Fermi level are averaged over about 0.1 eV.", "A label such as Pd1 counts that element's sites, in the structure's order.", "The formation energy is relative to fcc Pd (ferromagnetic in r²SCAN, unlike the real metal; the moments lower that metal by about 10 meV per Pd atom), fcc Pt and fcc Ag.", "Our list of phases has no other structure of this formula, so none was compared."], "caution": "Some of these results are doubtful; see the notes after them.", "structure": {"cell": {"a": 2.769, "c": 27.475}, "sites": [["Pd", "1a", 0, 0, 0], ["Pd", "2c", 0, 0, 0.2479], ["Pd", "2d", "1/3", "2/3", 0.1661], ["Pd", "2d", "1/3", "2/3", 0.4148], ["Pt", "2d", "1/3", "2/3", 0.6689], ["Pt", "2d", "1/3", "2/3", 0.9171], ["Ag", "1b", 0, 0, 0.5]], "relaxed_in": "r²SCAN", "before_relaxation": {"source": "a calculated one from the Alexandria database", "space_group": "P-3m1", "cell": {"a": 2.793, "c": 27.726}, "sites": [["Pd", "1a", 0, 0, 0], ["Pd", "2c", 0, 0, 0.2476], ["Pd", "2d", "1/3", "2/3", 0.1657], ["Pd", "2d", "1/3", "2/3", 0.4143], ["Pt", "2d", "1/3", "2/3", 0.6692], ["Pt", "2d", "1/3", "2/3", 0.9172], ["Ag", "1b", 0, 0, 0.5]]}}, "values": {"formation_energy_eV_per_atom": -0.029, "energy_above_hull_meV_per_atom": 16, "cohesive_energy_eV_per_atom": 4.55, "band_gap_eV": 0.0, "states_at_fermi_level_per_eV_per_atom": 1.46, "unenhanced_sommerfeld_coefficient_mJ_per_K2_per_mol_of_atoms": 3.44, "density_g_per_cm3": 14.87, "volume_Å3_per_atom": 15.2, "magnetic_order": "ferromagnetic", "kind_of_order_is_decided_in_this_method": false, "net_moment_μB_per_formula_unit": 3.28, "formation_energy_with_spin_orbit_eV_per_atom": -0.032, "band_gap_with_spin_orbit_eV": 0.0, "states_at_fermi_level_with_spin_orbit_per_eV_per_atom": 1.48, "dimensions_of_bonding": 3, "is_polar": false, "nearest_neighbours_Å": {"Pd–Pd": 2.76, "Ag–Ag": 2.77, "Pt–Pt": 2.77}, "neighbours": {"Pd1": "6 Pd at 2.77 Å and 6 Pt at 2.78 Å [cuboctahedron]", "Pd2 and Pd3": "9 Pd at 2.76 to 2.77 Å and 3 Pt at 2.79 Å [cuboctahedron]", "Pd4": "6 Pd at 2.77 Å, 3 Pt at 2.80 Å and 3 Ag at 2.84 Å [cuboctahedron]", "Pt1 and Pt2": "6 Pt at 2.77 Å and 6 Pd at 2.78 to 2.80 Å [cuboctahedron]", "Ag": "6 Ag at 2.77 Å and 6 Pd at 2.84 Å [cuboctahedron]"}, "lowest_mixture_of_other_formulas": [{"formula": "Pd5Pt3", "space_group": "R-3m", "share_of_atoms": 0.667, "formation_energy_eV_per_atom": -0.035, "structure_is_from": "Alexandria"}, {"formula": "Pd2PtAg", "space_group": "Cmmm", "share_of_atoms": 0.333, "formation_energy_eV_per_atom": -0.066, "structure_is_from": "OQMD"}], "energy_above_that_mixture_meV_per_atom": 16}, "notes_on_the_results": {"notes": ["Another state ties with parallel spins, which are shown by convention.", "The magnetic order is undecided, since the lowest states are too close to rank with confidence. DFT often gives a metal weak moments that the real one lacks, so this one's may not be real.", "Spin–orbit coupling takes its largest spin moment from 0.34 to 0.18 μB."]}, "run_times": {"relaxation_and_ground_state": ["The learned potential PET-MAD, first guess at the structure, which DFT may not use (12 atoms): 9 s on 4 vCPUs (AMD EPYC).", "r²SCAN single point, 29 runs (12 atoms): from 17 s (64 k-points, spin-polarised) to 68 s (225 k-points, spin-polarised, light settings) on 4 vCPUs (Intel Xeon), summing to 18 min.", "r²SCAN single point, 25 runs (spin-polarised): from 6 s (12 atoms, 392 k-points, light settings) to 84 s (24 atoms, 324 k-points) on 16 vCPUs, summing to 13 min.", "r²SCAN relaxation, 2 runs (12 atoms, 225 k-points, spin-polarised): 8 s (5 steps) and 33 s (4 steps) on 16 vCPUs.", "r²SCAN single point, 2 runs (24 atoms, 196 k-points, spin-polarised, light settings): 56 to 64 s each on 16 vCPUs (AMD EPYC).", "r²SCAN single point with band energies (12 atoms, 648 k-points, bands at 122 k-points, spin-polarised): 51 s on 16 vCPUs (Intel Xeon).", "r²SCAN single point with density of states (12 atoms, 144 k-points, 1,152-point k-mesh for the density of states, spin-polarised): 24 s on 16 vCPUs (Intel Xeon).", "r²SCAN+SOC single point with density of states (12 atoms, 144 k-points, 1,152-point k-mesh for the density of states): 1.9 min on 16 vCPUs (Intel Xeon).", "Together these used 6.3 vCPU-hours."]}}